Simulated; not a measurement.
{"formula": "C14H14CuN4O8", "space_group": "P-1", "property": "surface energy and band edges", "of": {"face": "(1 0 0)", "termination": "H (out of OH), with half a plane of H at 0.18 Å, half a plane of C at 0.80 Å, C at 0.89 Å, half a plane of H at 1.57 Å, half a plane of H at 1.72 Å, N at 2.00 Å, N at 2.14 Å, half a plane of C at 2.45 Å, C at 2.61 Å, C at 2.80 Å, half a plane of H at 3.02 Å, H at 3.16 Å, O (out of OH) at 3.24 Å and CO at 3.38 Å beneath it as cut"}, "method": {"name": "r²SCAN+rVV10 on a slab, with HSE06 for the band edges that are marked so", "program": "dft", "known_error": "Magnets with a gap are untested, and on ten faces of other crystals ionisation energies were on average 0.8 eV too low in r²SCAN and 0.4 eV off in HSE06, and up to 1.7 and 1.1 too low."}, "notes": ["The slab was started in the crystal's magnetic order, and no other was tried at the face.", "Layers, chains or molecules can stay where the learned potential left them, with forces under the limit, so the outer atoms' moves are unsure.", "The moments are sizes, for each element's outermost atoms, however deep those lie. Each is within a sphere whose radius is about 0.4 of its atom's shortest bond, so a change in that bond at the face changes the value by that alone.", "The cut isn't flat, but goes round some atoms.", "The cut breaks no bond between nearest neighbours.", "The slab's atoms weren't shaken in DFT, so any distortion that orders the orbitals at the face may have been missed. In our tests with a U on six faces whose ions have a choice of orbitals, shaking lowered two surface energies, by 12 and 23%.", "The slab is bare and stoichiometric. A learned potential (PET-OMat) chose its cut and starting positions, from which r²SCAN+rVV10 relaxed it, with its middle held. A reconstruction may have been missed.", "The remaining notes are on the crystal's structure and ground state.", "r²SCAN binds monovalent Cu in oxides too weakly against divalent Cu and the metal, by about 0.1 eV for each Cu atom in our test against measurement. So it makes Cu₂O unstable against CuO and Cu, though the real one is stable.", "Without a U, the gap in r²SCAN+rVV10 of a compound with moments on an open d shell can be several times too narrow.", "r²SCAN+rVV10 can choose the wrong magnetic order, or give one to a crystal that really has none."], "caution": "The crystal's structure or ground state is in some doubt; see the notes after the results.", "values": {"surface_energy_J_per_m2": 0.33, "ionisation_energy_eV": 3.66, "electron_affinity_eV": 1.85, "ionisation_energy_hse06_eV": 4.78, "electron_affinity_hse06_eV": 0.7, "gap_at_face_eV": 1.81, "tensile_surface_stress_averaged_over_directions_N_per_m": 0.0, "outer_atoms_move_out_from_slab_middle_A": {"H": -0.18}, "moment_within_spheres_of_topmost_atoms_μB": {"Cu": 0.67}, "their_moment_within_spheres_in_the_crystal_μB": {"Cu": 0.66}}, "structure": {"cell": {"a": 7.119, "b": 7.544, "c": 8.437, "alpha": 111.13, "beta": 95.04, "gamma": 116.99}, "sites": [["Cu", "1a", 0, 0, 0], ["C", "2i", 0.1849, 0.8197, 0.7666], ["C", "2i", 0.2164, 0.4227, 0.0155], ["C", "2i", 0.3048, 0.7124, 0.4204], ["C", "2i", 0.3371, 0.7294, 0.7257], ["C", "2i", 0.3635, 0.6757, 0.1307], ["C", "2i", 0.3641, 0.2278, 0.5948], ["C", "2i", 0.379, 0.2211, 0.4337], ["O", "2i", 0.0568, 0.8036, 0.6467], ["O", "2i", 0.0992, 0.3519, 0.8645], ["O", "2i", 0.2035, 0.9032, 0.9333], ["O", "2i", 0.2333, 0.3069, 0.089], ["N", "2i", 0.4143, 0.7421, 0.5734], ["N", "2i", 0.4381, 0.7326, 0.3175], ["H", "2i", 0.1402, 0.6817, 0.3858], ["H", "2i", 0.2316, 0.2056, 0.6537], ["H", "2i", 0.2697, 0.752, 0.1141], ["H", "2i", 0.2466, 0.5554, 0.7018], ["H", "2i", 0.2617, 0.1972, 0.3269], ["H", "2i", 0.4834, 0.8209, 0.8402], ["H", "2i", 0.5082, 0.74, 0.0854]], "relaxed_in": "r²SCAN+rVV10", "starting_structure": "a measured one from the Crystallography Open Database", "slab": {"atoms": 123, "thickness_A": 18.1, "surface_cell": {"a": 7.54, "b": 8.44, "gamma": 111.1}}}, "ground_state": {"method": "r²SCAN+rVV10", "program": "dft", "energy_above_hull_meV_per_atom": 216, "magnetic_order": "ferromagnetic", "kind_of_order_is_decided_in_this_method": false}, "notes_on_the_results": {"notes": ["The remaining notes are on the crystal's structure and ground state.", "The magnetic order is undecided, since the lowest states are too close to rank with confidence. The spins lie 7.1 Å or more apart and hardly couple, so they would be paramagnetic at all but the lowest temperatures.", "The gap depends on the order: in r²SCAN+rVV10 and on the same k-points, another state, with opposed spins and no net moment, has a gap that is 0.07 eV wider."]}, "run_times": {"this_property": ["The learned potential PET-OMat, first guess at the structure, which DFT may not use (41 atoms): 22 s on 4 vCPUs (Intel Xeon).", "The learned potential PET-OMat, screening and relaxations of candidate slabs, 4 runs: from 6.2 min (at most 96 atoms, 1 face) to 19 min (at most 200 atoms, 10 faces) on 16 vCPUs (AMD EPYC), summing to 43 min.", "r²SCAN+rVV10 relaxation in a fixed cell, 6 runs (spin-polarised, cell with vacuum): from 75 s (82 atoms, 6 k-points, 18 steps) to 20 min (246 atoms, 8 k-points, 10 steps) on 16 vCPUs, summing to 30 min.", "r²SCAN+rVV10 single point, 12 runs (spin-polarised): from 7 s (41 atoms, 36 k-points) to 5.1 min (246 atoms, 8 k-points, cell with vacuum) on 16 vCPUs, summing to 14 min.", "r²SCAN+rVV10 single point with band energies, 4 runs (spin-polarised): from 11 s (41 atoms, 3×3×3 k-mesh, bands at 1 k-point) to 5.5 min (246 atoms, 8 k-points, bands at 17 k-points, cell with vacuum) on 16 vCPUs, summing to 9.6 min.", "HSE06 single point with band energies (41 atoms, 3×3×3 k-mesh, bands at 4 k-points, spin-polarised): 43 s on 16 vCPUs (AMD EPYC).", "HSE06 single point, 3 runs (spin-polarised, cell with vacuum): from 91 s (82 atoms, 4 k-points) to 14 min (164 atoms, 6 k-points) on 16 vCPUs, summing to 19 min.", "Together these used 31 vCPU-hours.", "These runs were for 3 cuts of its faces together."]}}